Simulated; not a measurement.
{"formula": "Eu2SiS4", "space_group": "P2_1/m", "property": "a calculation that gave no result", "of": {"calculation": "a search for hops corrected by DFT", "settings": {"ion": "Eu", "by": "interstitial", "directions": 1}}, "method": {"name": "a search for hops corrected by DFT, for the crystal as relaxed in r²SCAN", "program": "UPET 0.3.1, and the DFT code"}, "notes": ["The remaining notes are on the crystal's structure and ground state.", "r²SCAN can make the volume of a compound of divalent Eu 5% too small.", "r²SCAN puts europium's filled 4f states too high, so the real gap may be much wider than r²SCAN's.", "r²SCAN can choose the wrong magnetic order, or give one to a crystal that really has none."], "structure": {"cell": {"a": 6.547, "b": 6.584, "c": 8.09, "beta": 108.09}, "sites": [["Eu", "2e", 0.2175, 0.25, 0.0503], ["Eu", "2e", 0.2713, 0.25, 0.5693], ["Si", "2e", 0.7762, 0.25, 0.2012], ["S", "2e", 0.5821, 0.25, 0.3685], ["S", "2e", 0.6067, 0.25, 0.9317], ["S", "4f", 0.009, -0.0003, 0.7391]], "relaxed_in": "r²SCAN", "starting_structure": "a measured one from the Crystallography Open Database"}, "ground_state": {"method": "r²SCAN", "program": "dft", "energy_above_hull_meV_per_atom": 0, "magnetic_order": "ferromagnetic"}, "notes_on_the_results": {"notes": ["No barrier is given for interstitial Eu, since DFT didn't settle the saddle in 10 steps from the learned potential's structure. The search ran in the learned potential PET-OMat, in a supercell of 56 atoms that repeats every 10.9 Å, with the crystal's lattice held. The interstitial is made by adding Eu²⁺, against a uniform background charge. The crystal's gap is too narrow to tell whether the interstitial keeps that charge, or passes some of it to the bands. In PET-OMat the perfect supercell is slightly unstable: relaxed from small random shifts, its atoms end up to 0.21 Å from their sites, and its energy falls by 1.4 meV per atom, or 0.08 eV in all. The hops are those of the distorted supercell, with one of each kind standing for the rest. As the potential relaxes it in this supercell, without DFT, the interstitial is at (0.31, 0.71, 0.32), with 5 S at 2.63 to 2.95 Å and 1 Eu at 3.30 Å. Energies are counted from the interstitial's lowest form, and the potential's values, in the same supercell, are in brackets. Those values, all of the potential's other figures below and the lengths of the hops come from structures that the potential relaxed and DFT didn't. The hops calculated in r²SCAN are one in which 2 atoms move together, by 4.10 and 3.71 Å, with its saddle at 0.87 eV (0.67); one of 4.25 Å, at 1.27 eV (0.68). DFT's steps broke off before they had settled the saddle at 1.27 eV, so that energy is only the last step's, and is no result. The potential's own energies, on structures that it relaxed and DFT didn't, give 0.67 eV in this supercell. Taken as they stand, DFT's give a path along b at 0.87 eV. That figure comes from a run that broke down, so it is no result. As the potential relaxes it, the interstitial has equivalent places 0.5 Å apart, which the search counts as one. No saddle was sought for the step between them, so if the path needs that step, the barrier may be higher. For such a defect a potential can be much farther from DFT than for a simple ion in a salt. In the supercell the potential has 0.69 eV for the saddle that limits its own easiest path, and on the same structures, with no atom moved, a second potential, MACE-MPA-0, has 0.71 eV."]}, "run_times": {"this_calculation": ["The learned potential PET-OMat, relaxations and nudged elastic bands for an interstitial's hops, then single points of the smaller cell in MACE-MPA-0 (57 atoms, at least 10 paths, minima and saddles relaxed again with 281 atoms): 17 min on 16 vCPUs (AMD EPYC).", "The learned potential PET-OMat, finite-difference Hessian to precondition DFT's steps, 3 runs (57 atoms): 35 to 46 s each on 4 vCPUs, summing to 2.1 min.", "r²SCAN single point, 16 runs (57 atoms, 4 k-points, spin-polarised, charged cell): 25 to 60 s each on 16 vCPUs, summing to 8.6 min.", "Together these used 7.1 vCPU-hours."]}}